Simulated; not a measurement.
{"fragment": "chd", "formula": "C6H8", "covered_by": "F*, 12 in the cell, or 10.7 a nm²", "abbreviations": {"chd": "1,3-cyclohexadiene, C6H8"}, "face": "Mo(110)", "about": "Part of a network of reactions for the thermal atomic layer deposition of Mo on itself. The slab was cut from the crystal at rev-vdW-DF2's lattice (a = 3.149 Å), and is 6.7 Å thick, with its lowest 50% of atoms held. In rev-vdW-DF2's tests of this slab with Cl, CO and an adatom, a finer k-mesh than the energies' moved an energy of adsorption by up to 0.03 eV (1.5%), a wider cell (where the site was the same) by 0.02 eV (0.8%), and more held layers by 0.02 eV (0.9%), where the percentages are of those energies' mean size. ", "method": "Plane-wave PAW DFT in our DFT code. rev-vdW-DF2 made the structures and vibrations, from starts that learned potentials proposed, and r²SCAN+rVV10, optB88-vdW and RPBE are single points on those structures. optB88-vdW is close kin to rev-vdW-DF2, so their agreement shows little. RPBE has no dispersion, so it binds large fragments too weakly, to the slab and to each other. A star marks what is adsorbed. Energies are electronic, with no zero-point energy unless they say so. PET-MAD ran with D3 dispersion. The slab is Mo64, with its lowest 32 atoms held, in a cell of 1.12 nm² by 25 Å, with a dipole correction. Its k-mesh is 2×2 shifted for structures and 3×3 for energies, which are extrapolated from a Gaussian smearing of 0.2 eV. Each energy had a search for lower electronic states. rev-vdW-DF2's also tested for a magnet, and the other methods have spin only where it found one. In a bond or a structure the slab's atoms are marked (s) and the layer's (l), and z is from the slab's highest atom under the layer alone. Atoms count as bonded within 1.22 times the sum of their covalent radii plus 0.1 Å, and hollows of different stacking aren't told apart. Wavenumbers are with the slab held still, so by the reduced mass the stretch of a bond to one of its atoms is too low, by up to about half where that atom is much the lighter. The layer is held still too, so the stretch of a heavy atom's bond to one of its light atoms can be several times too low. The layer's copies are spectators, and whatever the equation names is added to them. Every structure has that same count, which stay whole on the slab but are arranged anew, and its energy is taken against the layer alone, as its own search arranged it, which needn't be the lowest way. What is added can squeeze the spectators into the rest of a small cell, which can cost more than on a wide face at this coverage. Only a metal atom that is added, bare or in a complex, may bond to spectators, and not if one of its ligands is their like. Any other bond to one counts as another species, and so as another step. Whether such a layer would form, or last at a process's temperature, isn't tested here.", "the_layer_alone_in_rev-vdW-DF2": {"copies_by_their_bonds": {"F to 3 Mo": 8, "F to 2 Mo": 4}}, "known_errors": ["Against 9 binding energies of H, O and small molecules on Ru, Rh and Ir, derived from measurements, the mean absolute error was 0.33 eV (29% of the mean size) in rev-vdW-DF2, 0.49 (43%) in r²SCAN+rVV10, 0.33 (29%) in optB88-vdW and 0.29 (25%) in RPBE. In rev-vdW-DF2, all of them were too strong. RPBE's error is mostly that of NH₃ and two alkanes, which it binds too weakly or not at all. In rev-vdW-DF2, 7 differences between them of over 0.2 eV (0.61 on average) were 25% off, and 100% had the right sign. So rev-vdW-DF2 missed our pass mark (0.2 eV and 25%, with differences under 50% off and 85% right in sign). Trends between faces are barely tested. No measured case had a halogen, a precursor or a large ligand, or was on Mo or a compound.", "That check is of clean faces. Among spectators only two values were checked, water's binding among O on Ru and CO's barrier to burning among O on Rh (with 0.44 of a layer, against the measured 0.5), and the mean absolute error was 0.18 eV (20% of the mean size) in rev-vdW-DF2, 0.33 (37%) in r²SCAN+rVV10, 0.18 (21%) in optB88-vdW and 0.27 (30%) in RPBE. These are too few for a pass.", "A lower arrangement may exist. A fragment that is no step's reactant has seldom had such a start.", "Of 161 random states and tops on covered faces, a search twice as long from another seed found one lower by over 0.1 eV for 29 (18%), by 1.12 eV at most, and only a higher one for 25. It found one for 1 of the 2 that had none.", "In 14 random cases with no spin in the narrower cells, VASP's r²SCAN+rVV10 gave the saddles' heights over their two ends within 0.008 eV of this program's on average (1.0% of their mean size), and 0.04 eV at worst."], "search": "The learned potential PET-MAD relaxed 72 starts, and then 32 changes to the lowest. Some were set aside, as it broke up (4 starts). Another learned potential relaxed the lowest again. DFT relaxed 5 of the proposed structures.", "reaction": "chd(g) → chd*", "its_energy_eV": {"covered": {"rev-vdW-DF2": -2.22, "r²SCAN+rVV10": -2.56, "optB88-vdW": -2.05, "RPBE": -0.24, "range": "2.32 eV, 131% of their mean size (0.51 eV without RPBE)", "signs": "agree"}, "clean": {"rev-vdW-DF2": -2.67, "r²SCAN+rVV10": -3.04, "optB88-vdW": -2.45, "RPBE": -1.0}}, "rise_from_the_clean_face_eV": {"rev-vdW-DF2": 0.45, "r²SCAN+rVV10": 0.48, "optB88-vdW": 0.39, "RPBE": 0.76, "range": "0.37 eV, 71% of their mean size (0.09 eV without RPBE)", "signs": "agree"}, "in_rev-vdW-DF2": {"bonded": "C to 2 Mo (×3); C to 1 Mo (×2); H to 1 Mo", "bonded_on_the_clean_face": "C to 2 Mo (×2); C to 1 Mo (×2); H to 1 Mo (×2); C to 3 Mo", "bonds_to_the_slab_Å": {"C1–Mo(s)": [2.39, 2.59], "C3–Mo(s)": [2.3, 2.65], "C5–Mo(s)": [2.31], "C10–Mo(s)": [2.48], "H12–Mo(s)": [1.94], "C13–Mo(s)": [2.32, 2.51]}, "own_bonds_Å": {"C1–C3": 1.46, "C3–C5": 1.49, "C5–C7": 1.53, "C7–C10": 1.51, "C10–H12": 1.18, "C1–C13": 1.47, "C10–C13": 1.52}, "bader_charge_e": -0.64, "bader_charges_e": {"C1": -0.21, "C3": -0.25, "C5": -0.29, "C7": 0.06, "C10": -0.04, "C13": -0.3}, "work_function_eV": {"the_layer_alone": 5.59, "with_it": 4.97}, "wavenumbers_cm-1": "131 165 187 249 267 305 384 442 502 537 570 714 785 806 826 852 903 919 962 991 1032 1061 1076 1122 1144 1173 1206 1279 1289 1321 1322 1346 1438 1591 2105 2893 2974 2992 3021 3043 3045 3069", "to_the_nearest_spectators_Å": ["H6–F(l) 2.15", "H4–F(l) 2.15", "H2–F(l) 2.30"], "structure_Å": "C1 0.00 0.00 2.10; H2 -0.92 -0.06 2.69; C3 0.69 1.28 2.03; H4 0.20 2.14 2.49; C5 2.18 1.27 2.05; H6 2.56 2.24 2.38; C7 2.73 0.13 2.90; H8 3.83 0.15 2.93; H9 2.38 0.29 3.94; C10 2.24 -1.22 2.42; H11 2.40 -2.02 3.15; H12 3.05 -1.62 1.65; C13 0.79 -1.24 1.97; H14 0.27 -2.12 2.35; Mo(s) -0.39 -1.04 -0.01; Mo(s) -1.21 1.25 0.18; Mo(s) 1.45 1.37 -0.14; Mo(s) 2.26 -1.19 -0.07; F(l) 1.75 4.07 1.58; F(l) -1.02 3.59 1.48; F(l) -2.58 1.22 1.74"}, "run_times": ["a search for a fragment's layers with the learned potential PET-MAD (90 atoms): 5,253 s on 16 vCPUs (AMD EPYC).", "anneals by molecular dynamics, and relaxations with a learned potential, and not DFT (76 atoms): 202 s on one shared H100.", "relaxations with a learned potential, and not DFT, 2 runs (76 to 90 atoms): 2 s each on one shared H100.", "rev-vdW-DF2 relaxation of a slab in our DFT code, 10 runs (76 to 90 atoms): 44 to 276 s each on 16 vCPUs (AMD EPYC, Intel Xeon).", "rev-vdW-DF2 single point on a slab in our DFT code, with a search for lower electronic states, 4 runs (76 to 90 atoms): 30 to 974 s each on 16 vCPUs (AMD EPYC, Intel Xeon).", "a search for a fragment's poses with the learned potential PET-MAD (78 atoms): 209 s on 16 vCPUs (AMD EPYC).", "a search for a fragment's poses among spectators with the learned potential PET-MAD (90 atoms): 542 s on 16 vCPUs (Intel Xeon).", "r²SCAN+rVV10 single point on a slab in our DFT code, with a search for lower electronic states, 2 runs (76 to 90 atoms): 131 to 344 s each on 16 vCPUs (AMD EPYC, Intel Xeon).", "optB88-vdW single point on a slab in our DFT code, with a search for lower electronic states, 2 runs (76 to 90 atoms): 52 to 120 s each on 16 vCPUs (AMD EPYC).", "RPBE single point on a slab in our DFT code, with a search for lower electronic states, 2 runs (76 to 90 atoms): 64 to 71 s each on 16 vCPUs (AMD EPYC, Intel Xeon).", "rev-vdW-DF2 force constants of an adsorbate by finite differences in our DFT code, 3 runs (90 atoms): 496 to 2,066 s each on 16 vCPUs (AMD EPYC, Intel Xeon)."]}